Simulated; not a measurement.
{"material": "amorphous Si₅₆Al₄₄ oxynitride with 47% N", "family": "silicate glasses and oxynitrides", "design": {"base": "Si", "second": "Al", "second_percent": 44, "third": null, "third_percent": 0, "fourth": null, "fourth_percent": 0, "nitrogen": 47}, "nominal_atomic_percent": {"Al": 18.02, "N": 27.75, "O": 31.29, "Si": 22.94}, "method": "One cell of this glass, which learned potentials quenched from the melt and DFT then relaxed. One cell's values scatter about the glass's. Springs kept the hot anions from pairing. So fast a quench leaves more disorder than a real glass has, and the composition may really crystallise or unmix. VASP then calculated the cells in r²SCAN+rVV10 at one k-point, without spin. A cell counts as relaxed if no force is over 0.15 eV/Å. A learned potential proposes how the ions follow a strain or a field, and directions in which it slides are pinned. That can leave one cell's modulus a fifth too high. The moduli are Voigt's averages, an upper bound. Neighbours are counted within 1.32 times the cation's usual distance to its three nearest anions, and their means are over the cations. The mean bond length averages each kind of bond's median. The formation energy is from the elements' crystals and molecules, whose runs had their own cutoff and k-meshes, with no correction. The electrons' responses are plain r²SCAN's. The spectrum is of independent electrons on a finer mesh, with the empty bands raised by HSE06's shift. Tauc's line is fitted where α is 30,000 to 200,000 per cm, and no gap is given where it ends well below the cells' lowest transitions. The index is at 633 nm, from ε∞ in a finite field, with that spectrum's dispersion.", "check_against_measurements": {"summary": "Against measurements on dense films and bulk glasses of oxides and oxynitrides, this method's mean error, and its root-mean-square error in a change, were: density 1% low and 5% (45 cases); Young's modulus 18% low and 21% (29 cases); index 1% high and 3% (34 cases); dielectric constant κ 3% low and 37% (76 cases); Tauc gap 13% low and 23% (31 cases, and 1 with no value). Over amorphous materials of all sorts, they were 1% high and 2% for 50 bond lengths, and 1% high and 13% for 53 coordination numbers. No formation energy or thermal conductivity was compared.", "properties": {"density": {"bar": "met", "least_change_taken_as_resolved": "12%"}, "Young's modulus": {"bar": "missed, with an error in a change of 21% (23% among films), against a bar of 11% and 64% for predicting no change", "least_change_taken_as_resolved": "26%"}, "refractive index": {"bar": "missed, with an error in a change of 4.1% among films, against a bar of 3.5% and 19% for predicting no change", "least_change_taken_as_resolved": "7%"}, "dielectric constant κ": {"bar": "missed, with an error in a change of 37% (45% among films), against a bar of 15% and 90% for predicting no change", "least_change_taken_as_resolved": "57%"}, "Tauc gap": {"bar": "missed, with an error in a change of 23%, against a bar of 9% and 39% for predicting no change", "least_change_taken_as_resolved": "26%"}, "mean bond length": {"bar": "missed, with an error in a change of 2.7% among films, against a bar of 2% and 22% for predicting no change", "least_change_taken_as_resolved": "4%"}, "mean coordination number": {"bar": "missed, with an error in a change of 13% (15% among films), against a bar of 10% and 69% for predicting no change", "least_change_taken_as_resolved": "17%"}}}, "atoms_in_the_cell": {"Al": 18, "N": 28, "O": 31, "Si": 23}, "density_g_per_cm3": 2.986, "youngs_modulus_gpa": 191.812, "mean_coordination": 4.073, "mean_bond_length_angstrom": 1.761, "formation_energy_ev_per_atom": -2.101, "static_dielectric_constant": 7.912, "refractive_index": 1.833, "tauc_gap_ev": 5.121, "bulk_modulus_gpa": 139.368, "shear_modulus_gpa": 75.48, "electronic_dielectric_constant": 3.288, "hse06_gap_between_levels_at_gamma_ev": 4.277, "failures": [], "structure_from_the_learned_potential": {"cubic_cell_side_angstrom": 10.403, "positions_angstrom": {"Al": [[5.809, 6.262, 9.829], [3.371, 1.516, 9.702], [0.193, 2.408, 6.791], [5.603, 2.627, 5.254], [8.804, 0.962, 9.035], [1.593, 7.853, 8.385], [6.69, 9.332, 10.298], [6.573, 0.121, 7.309], [5.224, 3.251, 7.835], [9.315, 2.753, 4.08], [8.932, 8.432, 7.041], [8.289, 1.208, 1.46], [7.949, 3.928, 9.763], [8.627, 0.278, 4.99], [2.822, 5.952, 0.267], [3.585, 1.37, 3.59], [5.307, 5.65, 5.234], [10.093, 7.637, 2.246]], "N": [[0.594, 9.273, 2.023], [2.047, 0.145, 6.58], [8.43, 2.659, 8.584], [4.009, 6.009, 3.451], [2.003, 5.408, 5.339], [2.113, 8.272, 4.401], [10.312, 9.998, 4.617], [9.036, 2.13, 5.768], [3.385, 3.27, 3.794], [5.911, 8.094, 2.645], [6.428, 2.018, 6.835], [0.555, 3.589, 3.881], [9.318, 1.29, 2.967], [3.291, 8.387, 1.875], [0.674, 6.442, 7.801], [0.917, 9.362, 9.279], [0.35, 8.787, 6.86], [5.984, 4.298, 9.493], [5.301, 3.868, 1.965], [2.059, 0.469, 3.222], [9.066, 5.442, 9.577], [3.716, 2.111, 7.972], [9.35, 0.341, 0.238], [0.242, 4.09, 7.367], [4.352, 7.05, 5.786], [7.222, 7.401, 0.261], [2.681, 4.586, 1.418], [7.438, 2.933, 1.028]], "O": [[1.942, 2.335, 10.301], [9.697, 5.733, 5.366], [7.778, 4.451, 6.701], [8.15, 9.996, 6.6], [9.896, 7.806, 0.444], [10.354, 1.061, 7.966], [6.932, 5.704, 4.663], [5.037, 8.831, 10.175], [5.422, 9.28, 7.117], [1.874, 2.589, 5.909], [3.008, 10.344, 10.337], [6.97, 10.269, 1.476], [5.238, 6.832, 8.312], [4.899, 1.937, 0.018], [4.569, 6.39, 0.8], [4.828, 0.323, 2.954], [8.499, 7.769, 2.8], [7.163, 0.09, 9.017], [6.726, 3.005, 3.934], [7.133, 10.237, 4.141], [2.573, 7.528, 9.987], [0.307, 6.065, 2.494], [8.707, 4.135, 3.081], [3.075, 8.293, 7.653], [7.918, 7.17, 6.494], [8.68, 8.235, 8.736], [0.074, 3.724, 1.23], [5.031, 4.116, 6.148], [4.194, 1.404, 5.331], [7.084, 5.566, 2.04], [1.438, 4.947, 9.797]], "Si": [[8.728, 7.103, 9.849], [7.237, 7.164, 2.044], [4.495, 7.249, 2.288], [2.005, 3.768, 4.683], [7.007, 3.95, 2.545], [1.198, 9.359, 5.504], [1.544, 3.693, 0.554], [3.849, 4.39, 2.614], [8.103, 5.775, 5.778], [2.991, 6.767, 4.82], [3.072, 1.497, 6.561], [2.202, 9.183, 2.877], [10.287, 4.536, 2.652], [0.296, 0.309, 3.14], [7.958, 2.845, 6.969], [4.576, 7.908, 7.255], [5.74, 3.191, 0.481], [0.59, 5.488, 6.377], [3.498, 8.875, 0.184], [6.176, 9.85, 2.918], [0.139, 5.132, 8.706], [0.046, 9.492, 0.288], [0.878, 10.131, 7.804]]}}, "structure_relaxed_by_dft": {"cubic_cell_side_angstrom": 10.395, "positions_angstrom": {"Al": [[5.793, 6.255, 9.816], [3.371, 1.509, 9.696], [0.197, 2.403, 6.783], [5.597, 2.627, 5.243], [8.792, 0.958, 9.026], [1.586, 7.853, 8.384], [6.686, 9.321, 10.287], [6.556, 0.137, 7.309], [5.215, 3.256, 7.827], [9.312, 2.749, 4.077], [8.909, 8.446, 7.029], [8.272, 1.204, 1.461], [7.936, 3.922, 9.757], [8.612, 0.287, 4.981], [2.805, 5.946, 0.274], [3.578, 1.367, 3.588], [5.308, 5.648, 5.222], [10.093, 7.626, 2.233]], "N": [[0.592, 9.268, 2.018], [2.044, 0.144, 6.58], [8.424, 2.66, 8.576], [4.01, 5.999, 3.453], [2.007, 5.406, 5.342], [2.112, 8.268, 4.4], [10.293, 9.982, 4.617], [9.03, 2.134, 5.764], [3.396, 3.266, 3.8], [5.908, 8.085, 2.649], [6.421, 2.025, 6.832], [0.568, 3.579, 3.869], [9.301, 1.282, 2.974], [3.284, 8.374, 1.87], [0.67, 6.439, 7.801], [0.924, 9.362, 9.276], [0.342, 8.78, 6.862], [5.97, 4.286, 9.483], [5.31, 3.876, 1.975], [2.047, 0.475, 3.222], [9.052, 5.435, 9.573], [3.721, 2.108, 7.97], [9.338, 0.345, 0.239], [0.252, 4.083, 7.365], [4.368, 7.066, 5.766], [7.211, 7.395, 0.265], [2.682, 4.564, 1.418], [7.434, 2.929, 1.026]], "O": [[1.932, 2.318, 10.286], [9.695, 5.714, 5.36], [7.772, 4.464, 6.705], [8.14, 10.015, 6.606], [9.896, 7.793, 0.43], [10.343, 1.065, 7.961], [6.93, 5.685, 4.637], [5.038, 8.811, 10.16], [5.404, 9.291, 7.11], [1.874, 2.585, 5.905], [3.011, 10.331, 10.328], [6.958, 10.259, 1.474], [5.254, 6.825, 8.29], [4.88, 1.935, 0.05], [4.557, 6.38, 0.797], [4.812, 0.312, 2.955], [8.502, 7.766, 2.796], [7.145, 0.099, 9.016], [6.732, 2.988, 3.933], [7.119, 10.231, 4.142], [2.566, 7.518, 9.98], [0.324, 6.057, 2.485], [8.709, 4.127, 3.08], [3.07, 8.267, 7.646], [7.914, 7.187, 6.446], [8.65, 8.224, 8.718], [0.067, 3.714, 1.219], [5.028, 4.12, 6.138], [4.192, 1.405, 5.328], [7.096, 5.559, 2.034], [1.442, 4.937, 9.787]], "Si": [[8.713, 7.097, 9.838], [7.235, 7.157, 2.046], [4.49, 7.239, 2.289], [2.013, 3.768, 4.679], [7.015, 3.946, 2.548], [1.193, 9.349, 5.504], [1.544, 3.681, 0.551], [3.854, 4.385, 2.616], [8.099, 5.774, 5.761], [2.995, 6.769, 4.824], [3.072, 1.493, 6.559], [2.203, 9.179, 2.874], [10.291, 4.526, 2.646], [0.289, 0.304, 3.144], [7.951, 2.851, 6.964], [4.577, 7.904, 7.243], [5.733, 3.189, 0.492], [0.595, 5.484, 6.378], [3.499, 8.859, 0.179], [6.165, 9.835, 2.915], [0.135, 5.128, 8.7], [0.046, 9.493, 0.284], [0.875, 10.125, 7.802]]}}, "run_times": ["melt and quench on the learned potential PET-MAD-S 1.6 (with VASP's single points, to correct its pressure), 6 runs (100 to 105 atoms): 6,186 to 6,363 s each on 4 vCPUs (AMD EPYC).", "r²SCAN+rVV10 relaxation in VASP, 6 runs (100 to 105 atoms): 227 to 292 s each on 16 vCPUs (AMD EPYC, Intel Xeon).", "r²SCAN response to a field in VASP, 4 runs (100 to 105 atoms): 391 to 761 s each on 16 vCPUs (AMD EPYC, Intel Xeon).", "r²SCAN+rVV10 force constants in VASP, 4 runs (100 to 105 atoms): 322 to 791 s each on 16 vCPUs (AMD EPYC).", "r²SCAN+rVV10 elastic constants in VASP, 6 runs (100 to 105 atoms): 452 to 882 s each on 16 vCPUs (AMD EPYC, Intel Xeon).", "HSE06 levels in VASP, 4 runs (100 to 105 atoms): 103 to 119 s each on 16 vCPUs (AMD EPYC, Intel Xeon).", "r²SCAN optical spectrum in VASP, 4 runs (100 to 105 atoms): 407 to 554 s each on 16 vCPUs (AMD EPYC, Intel Xeon)."]}